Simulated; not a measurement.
{"material": "amorphous Hf₅₈Zr₄₂ oxide", "nominal_atomic_percent": {"Hf": 19.33, "O": 66.67, "Zr": 14.0}, "how_its_cells_were_made": "The learned potential PET-MAD-S 1.6 cooled 6 melts of about 100 atoms (starting temperature 4000 to 4500 K) at 88 to 99 K/ps, with its pressure corrected to DFT's, to 45% of their starting temperature, and then to 300 K in a few ps. VASP, in r²SCAN+rVV10 without spin, then relaxed each glass's atoms and volume at 0 K. Springs kept the hot anions from pairing. So fast a quench leaves more disorder than a real glass has, and the composition may really crystallise or unmix.", "cell": "Number 5 of 6. One cell's values scatter about the glass's.", "atoms_in_the_cell": {"Hf": 19, "O": 66, "Zr": 14}, "structure": {"method": "A learned potential's quench, last relaxed in r²SCAN+rVV10 by our DFT code.", "cubic_cell_side_angstrom": 10.8, "positions_angstrom": {"Hf": [[6.62, 8.12, 8.18], [1.12, 2.4, 2.58], [4.77, 1.8, 10.31], [3.36, 4.25, 4.09], [3.32, 5.07, 0.8], [5.48, 1.95, 4.45], [0.22, 8.49, 1.09], [6.56, 9.86, 4.83], [0.9, 2.88, 9.68], [3.49, 5.78, 7.14], [0.45, 6.07, 9.46], [9.64, 9.35, 3.71], [6.41, 1.33, 7.41], [6.68, 3.58, 1.76], [0.83, 9.26, 8.89], [8.38, 4.86, 6.39], [0.75, 4.3, 6.19], [8.96, 1.84, 4.48], [8.44, 3.1, 9.6]], "O": [[4.11, 4.38, 8.53], [0.24, 7.57, 8.08], [10.46, 10.26, 2.07], [10.41, 9.84, 10.35], [8.33, 2.56, 0.78], [2.66, 9.88, 8.85], [3.48, 2.14, 4.59], [7.98, 10.79, 0.09], [0.8, 1.94, 0.69], [6.34, 7.97, 3.87], [10.11, 5.82, 6.39], [0.03, 8.27, 5.12], [9.38, 7.9, 2.27], [7.39, 2.63, 3.46], [4.63, 1.04, 8.36], [5.71, 8.59, 6.3], [9.94, 2.12, 2.71], [2.45, 9.81, 4.95], [1.59, 5.45, 7.81], [8.41, 9.14, 5.4], [1.19, 2.79, 7.63], [2.16, 9.7, 0.85], [2.93, 7.8, 6.67], [2.0, 0.74, 3.07], [4.33, 5.76, 5.23], [3.84, 5.76, 2.59], [9.91, 6.84, 0.02], [5.84, 1.75, 1.26], [2.6, 0.69, 6.88], [8.29, 1.66, 8.04], [7.51, 4.68, 10.77], [7.94, 10.43, 3.13], [6.68, 5.79, 2.05], [10.41, 0.38, 4.76], [9.98, 1.61, 9.72], [2.88, 2.33, 9.67], [5.38, 2.76, 6.38], [4.92, 4.01, 0.32], [1.31, 8.29, 2.83], [9.53, 3.3, 5.76], [7.58, 4.42, 8.13], [7.18, 5.12, 4.93], [4.97, 10.64, 10.66], [8.58, 8.53, 8.57], [2.9, 4.02, 6.19], [5.14, 0.14, 5.96], [10.15, 4.26, 9.3], [4.11, 6.89, 0.28], [3.7, 8.04, 3.72], [4.74, 8.69, 8.72], [1.05, 2.92, 4.6], [1.66, 5.63, 4.8], [6.9, 10.26, 8.11], [7.34, 1.02, 5.46], [7.77, 6.9, 6.76], [1.61, 4.73, 10.52], [6.76, 6.85, 9.78], [5.11, 3.59, 3.28], [5.41, 0.09, 3.39], [5.46, 6.3, 7.59], [2.37, 3.88, 2.25], [6.8, 8.38, 1.15], [4.54, 9.16, 1.66], [6.32, 2.65, 9.33], [10.37, 10.08, 7.59], [1.52, 7.69, 10.29]], "Zr": [[5.97, 4.98, 9.27], [6.37, 10.44, 1.47], [6.09, 6.68, 5.42], [1.96, 7.63, 4.77], [3.85, 9.71, 7.07], [3.7, 8.92, 10.48], [8.79, 10.59, 8.9], [7.94, 6.79, 0.74], [5.16, 7.29, 2.31], [1.63, 0.85, 5.16], [9.57, 7.99, 6.73], [2.9, 9.71, 2.76], [9.66, 0.96, 0.93], [3.36, 2.5, 7.55]]}}, "density": {"method": "The volume that VASP's r²SCAN+rVV10 gave after the learned potential's quench.", "known_error": "It was 4% from the measured density (root mean square) in 45 oxide glasses and dense films.", "g_per_cm3": 7.55}, "thermal_conductivity": {"method": "Calculated by the harmonic theory of Allen and Feldman, in r²SCAN+rVV10 without spin, by our plane-wave PAW DFT code. That relaxed the cell's atoms again at its volume, to 0.003 eV/Å, and found its force constants by perturbation theory, at 500 eV and Γ. They were interpolated to 4×4×4 wavevectors, with the long-ranged forces of the Born charges. A mode's diffusivity sums its couplings to the others by the heat flux, and we gave that sum's delta function a Gaussian's standard deviation of 1.1 meV, which is four spacings of the lower half of the modes. The modes have Bose–Einstein statistics, and the structure is frozen at every temperature. Anharmonicity, the long free paths of sound waves, any electrons' heat and a film's interfaces are left out.", "known_error": "It usually reads low, and it failed its check on films. For about 55 bulk oxide glasses at room temperature, it gave a median 0.8 of the measured value, and 0.65 to 1.1 for eight in ten. About a quarter of those were measured as diffusivities, which we multiplied by our own heat capacities. For 19 oxide and nitride films the median was 0.8 too, but that range was 0.5 to 1.6, and it predicted the changes between one laboratory's films no better than assuming none. In–Zn and In–Ga–Zn oxides read 0.45 to 0.75, and no oxide of Hf or Zr could be checked. Other temperatures are nearly unchecked, and the cold values can be much lower still, as Si₃N₄'s was at 100 K.", "at_300_k_w_per_m_k": 0.894, "along_x_y_and_z_at_300_k_w_per_m_k": [0.931, 0.899, 0.853], "by_temperature_w_per_m_k": {"100 K": 0.426, "150 K": 0.602, "200 K": 0.733, "250 K": 0.827, "300 K": 0.894, "400 K": 0.977, "500 K": 1.02, "600 K": 1.05}}, "dielectric_response": {"method": "Perturbation theory in r²SCAN+rVV10 by our DFT code, on a shifted 2×2×2 mesh, with the ions' part from the harmonic modes at Γ. One soft mode can dominate that part in a cell.", "known_error": "These weren't themselves checked against measurements. In 356 oxide cells both constants were a median 2% above those of a method in VASP, whose static constant erred by about 25% against measured oxides. That one was 1.6 to 1.8 times too high for five of nine films with much La or Zr, and only 0.4 to 0.6 of the four highest measured constants, those of Nb₂O₅, SrTa₂O₆, LaLuO₃ and a bismuth borate.", "electronic_dielectric_constant": 4.41, "static_dielectric_constant": 18.8, "mean_born_charges_e": {"Hf": 4.91, "O": -2.5, "Zr": 5.11}}, "run_times": ["r²SCAN+rVV10 relaxation, perturbation theory with a field and Allen–Feldman sums in our DFT code (99 atoms): 772 s on 16 vCPUs (AMD EPYC)."]}